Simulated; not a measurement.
{"formula": "Fr2Zn2Se3", "space_group": "C2/m", "property": "refractive index and optical absorption", "method": {"name": "r²SCAN+rVV10 by independent particles, moved to HSE06's gap, without excitons, local fields, phonons or spin–orbit coupling", "program": "dft", "known_error": "In our tests on 54 crystals with direct gaps over 1.2 eV, it missed the refractive index measured below the gap by 3% on average, while Abbe numbers were about a quarter too high, and absorption near the edge was often only half the measured."}, "notes": ["The onsets share the error of HSE06's gap. In our tests on 150 semiconductors to which it gave 1 to 4 eV, HSE06 missed the measured gap by 0.3 eV on average, and was up to about 1 eV too narrow in ionic ones.", "The remaining notes are on the crystal's structure and ground state.", "Nearly all the compounds of Fr from which the hull is built are copies of like elements' compounds, so a missing competing phase is likelier than usual.", "The gap in r²SCAN+rVV10 is typically 20 to 30% too narrow, by our tests."], "caution": "Some of these results are doubtful; see the notes after them.", "values": {"refractive_index_at_long_wavelengths": 2.29, "electronic_permittivity": 5.23, "refractive_index_at_589_nm": 2.47, "refractive_index_at_589_nm_by_polarisation": {"nearly perpendicular to the ab plane": 2.38, "at 3° from a": 2.5, "along b": 2.54}, "birefringence_at_long_wavelengths": 0.087, "birefringence_at_589_nm": 0.16, "abbe_number": null, "onset_of_direct_absorption_at_1_per_μm_eV": 2.32, "onset_above_band_gap_eV": 0.26, "onset_of_direct_absorption_at_10_per_μm_eV": 3.59, "direct_absorption_at_589_nm_per_μm": 0.31, "efficiency_of_an_ideal_solar_cell_0.5_μm_thick_by_direct_absorption_percent": 15.3}, "structure": {"cell": {"a": 13.786, "b": 4.193, "c": 9.048, "beta": 123.82}, "sites": [["Fr", "4i", 0.4242, 0, 0.6435], ["Zn", "4i", 0.1929, 0, 0.0619], ["Se", "2a", 0, 0, 0], ["Se", "4i", 0.1936, 0, 0.7816]], "relaxed_in": "r²SCAN+rVV10", "starting_structure": "a guess, made by putting other elements into a known structure and scaling its cell"}, "ground_state": {"method": "r²SCAN+rVV10", "program": "dft", "energy_above_hull_meV_per_atom": 64, "magnetic_order": "none"}, "notes_on_the_results": {"notes": ["Every transition is moved up by 0.48 eV, which makes the least direct gap 2.07 eV, as in HSE06. That is also its band gap, to within 0.02 eV.", "The transition across r²SCAN+rVV10's least direct gap, at Γ, is allowed: its Kane energy 2|p|²/m is 1.28 eV, as a mean over polarisations.", "Some polarisation reaches 1 per μm at 2.11 eV, and at 2.72 eV all of them do, a spread of 0.60 eV. The first polarisation lies along b and the last at 60° from c, 90° apart.", "Up to 9 eV, the mean ε₂, smoothed by 0.1 eV, has a peak of 7.3 at 6.1 eV.", "Light of 589 nm lies above the direct gap, so the index there is the real part of a complex one, which we haven't tested and which can change fast with the wavelength. The mean index rises by 0.1357 from 656 to 486 nm, for an Abbe number of 10.8, which doesn't count, since the crystal absorbs at or near those wavelengths.", "Sunlight (AM1.5G) offers 13.4 mA/cm² above the band gap of 2.05 eV, of which a film 500 nm thick on a mirror, with no reflection at its front, absorbs 9.5. With only the radiative loss of a perfect absorber with that gap, a film's efficiency would be 15.3%.", "Spin–orbit coupling, which is left out, narrows the least direct gap by 0.07 eV, and may move the onsets by as much."]}, "run_times": {"this_property": ["HSE06 single point with band energies (7 atoms, 54 k-points, bands at 2 k-points): 9 s on 16 vCPUs (AMD EPYC).", "r²SCAN+rVV10 single point with independent-particle optics, 2 runs (7 atoms, 81 k-points): 26 s (1 k-point for the optics, 14 empty bands) and 5.5 min (39 empty bands, k·p interpolation between the k-points) on 4 vCPUs (AMD EPYC).", "Together these used 26 vCPU-minutes."]}}